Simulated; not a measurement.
{"formula": "LaY3Ru", "space_group": "Cm", "property": "Bader charges", "method": {"name": "r²SCAN, with Bader's analysis of the density", "program": "our DFT code", "known_error": "In our tests on over 100 crystals, our DFT code's and VASP's mean charges of an element differed by 0.01 e in the median, and by about 0.3 e at most, in perchlorates, where our DFT code's match a calculation with all the electrons."}, "notes": ["Sites are numbered by element in the order of the structure's list, and are given only where an element's atoms differ by 0.05 e or more.", "A Bader charge is not an oxidation state: in a salt it's usually smaller, and in an alloy it also counts how the atoms share the space.", "Our own script averages the atoms' charges, and gives any maximum of the density on a bond between two like atoms of a non-metal or metalloid to those atoms.", "Electrons between the atoms, as in an electride, count as an atom's unless the density has a maximum there."], "caution": "The crystal's structure or ground state is in some doubt; see the notes after the results.", "structure": {"cell": {"a": 12.226, "b": 3.93, "c": 13.228, "beta": 112.29}, "sites": [["La", "2a", 0, 0, 0], ["La", "2a", 0.0979, 0, 0.2818], ["Y", "2a", 0.1038, 0, 0.6116], ["Y", "2a", 0.2323, 0, 0.8831], ["Y", "2a", 0.4197, 0, 0.3756], ["Y", "2a", 0.4429, 0, 0.7464], ["Y", "2a", 0.7767, 0, 0.1364], ["Y", "2a", 0.7803, 0, 0.516], ["Ru", "2a", 0.4246, 0, 0.1069], ["Ru", "2a", 0.7764, 0, 0.7353]], "relaxed_in": "r²SCAN", "starting_structure": "a calculated one from the Open Quantum Materials Database"}, "values": {"mean_charges_e": {"La": 0.53, "Y": 0.7, "Ru": -2.65}, "charges_of_unlike_sites_e": {"La1": 0.64, "La2": 0.43, "Y1": 0.87, "Y2": 1.11, "Y3": -0.2, "Y4": 1.08, "Y5": 0.94, "Y6": 0.43, "Ru1": -2.42, "Ru2": -2.88}, "mean_basin_volumes_Å3": {"La": 31.0, "Y": 26.6, "Ru": 36.3}}, "ground_state": {"method": "r²SCAN", "program": "our DFT code", "energy_above_hull_meV_per_atom": 65, "magnetic_order": "ferromagnetic", "kind_of_order_is_decided_in_this_method": false}, "notes_on_the_results": {"notes": ["The remaining notes are on the crystal's structure and ground state.", "The magnetic order is undecided, since the lowest states are too close to rank with confidence. DFT often gives a metal weak moments that the real one lacks, so this one's may not be real."]}, "run_times": {"this_property": ["Our DFT code, r²SCAN single point with Bader charges, 2 runs (10 atoms, 320 k-points, spin-polarised): 5.0 to 7.8 min each on 16 vCPUs."]}}